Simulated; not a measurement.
{"material": "amorphous Ta₈₄Al₁₀Nb₆ oxide", "family": "optical oxide films and glasses", "design": {"base": "Ta", "second": "Al", "second_percent": 10, "third": "Nb", "third_percent": 6, "fourth": null, "fourth_percent": 0}, "nominal_atomic_percent": {"Al": 2.94, "Nb": 1.76, "O": 70.59, "Ta": 24.71}, "method": "The learned potential PET-MAD-S 1.6 cooled 6 melts of about 102 atoms (starting temperature 4100 to 4400 K) at 89 to 97 K/ps, with its pressure corrected to DFT's, to 45% of their starting temperature, and then to 300 K in a few ps. r²SCAN+rVV10 then relaxed each glass's atoms and volume at 0 K. Springs kept the hot anions from pairing. So fast a quench leaves more disorder than a real glass has, and the composition may really crystallise or unmix. VASP then calculated the cells in r²SCAN+rVV10 at one k-point, without spin. A cell counts as relaxed if no force is over 0.15 eV/Å. A learned potential proposes how the ions follow a strain or a field, and directions in which it slides are pinned. That can leave one cell's modulus a fifth too high. The moduli are Voigt's averages, an upper bound. Neighbours are counted within 1.32 times the cation's usual distance to its three nearest anions, and their means are over the cations. The mean bond length averages each kind of bond's median. The formation energy is from the elements' crystals and molecules, whose runs had their own cutoff and k-meshes, with no correction. The electrons' responses are plain r²SCAN's. The spectrum is of independent electrons on a finer mesh, with the empty bands raised by HSE06's shift. Tauc's line is fitted where α is 30,000 to 200,000 per cm, and no gap is given where it ends well below the cells' lowest transitions. The index is at 633 nm, from ε∞ in a finite field, with that spectrum's dispersion.", "check_against_measurements": {"summary": "Against measurements on dense films and bulk glasses of oxides and oxynitrides, this method's mean error, and its root-mean-square error in a change, were: density 1% low and 5% (45 cases); Young's modulus 18% low and 21% (29 cases); index 1% high and 3% (34 cases); dielectric constant κ 3% low and 37% (76 cases); Tauc gap 13% low and 23% (31 cases, and 1 with no value). Over amorphous materials of all sorts, they were 1% high and 2% for 50 bond lengths, and 1% high and 13% for 53 coordination numbers. No formation energy or thermal conductivity was compared.", "properties": {"density": {"bar": "met", "least_change_taken_as_resolved": "12%"}, "Young's modulus": {"bar": "missed, with an error in a change of 21% (23% among films), against a bar of 11% and 64% for predicting no change", "least_change_taken_as_resolved": "26%"}, "refractive index": {"bar": "missed, with an error in a change of 4.1% among films, against a bar of 3.5% and 19% for predicting no change", "least_change_taken_as_resolved": "7%"}, "dielectric constant κ": {"bar": "missed, with an error in a change of 37% (45% among films), against a bar of 15% and 90% for predicting no change", "least_change_taken_as_resolved": "57%"}, "Tauc gap": {"bar": "missed, with an error in a change of 23%, against a bar of 9% and 39% for predicting no change", "least_change_taken_as_resolved": "26%"}, "mean bond length": {"bar": "missed, with an error in a change of 2.7% among films, against a bar of 2% and 22% for predicting no change", "least_change_taken_as_resolved": "4%"}, "mean coordination number": {"bar": "missed, with an error in a change of 13% (15% among films), against a bar of 10% and 69% for predicting no change", "least_change_taken_as_resolved": "17%"}}}, "density_g_per_cm3": {"mean": 7.03, "standard_error": 0.106, "cells": 6}, "youngs_modulus_gpa": {"mean": 93.771, "standard_error": 3.66, "cells": 6}, "refractive_index": {"mean": 2.085, "standard_error": 0.012, "cells": 4}, "static_dielectric_constant": {"mean": 17.94, "standard_error": 0.742, "cells": 4}, "tauc_gap_ev": {"mean": 4.627, "standard_error": 0.015, "cells": 4}, "mean_coordination": {"mean": 5.494, "standard_error": 0.022, "cells": 6}, "mean_bond_length_angstrom": {"mean": 1.939, "standard_error": 0.003, "cells": 6}, "formation_energy_ev_per_atom": {"mean": -3.025, "standard_error": 0.004, "cells": 6}, "reuss_lower_bound_on_youngs_modulus_gpa": 86.804, "neighbours": {"Al": {"O": {"number": 4.5, "median_distance_angstrom": 1.785}}, "Nb": {"O": {"number": 5.455, "median_distance_angstrom": 1.941}}, "O": {"Al": {"number": 0.188, "median_distance_angstrom": 1.785}, "Nb": {"number": 0.139, "median_distance_angstrom": 1.941}, "Ta": {"number": 1.963, "median_distance_angstrom": 1.954}}, "Ta": {"O": {"number": 5.616, "median_distance_angstrom": 1.954}}}, "spectrum": {"note": "Near and below the gap it includes the defect states that so fast a quench leaves.", "photon_energy_ev": [3.6, 4.1, 4.6, 5.1, 5.6, 6.1, 6.6, 7.1, 7.6], "epsilon_2": [0.0, 0.0, 0.046, 0.621, 2.456, 4.358, 5.405, 5.523, 5.08]}, "notes_on_the_results": {"remarks": ["HSE06's highest filled and lowest empty levels at Γ, which may be a defect's, lie 4.50, 4.37, 4.48, 4.65 eV apart in the cells. It puts the six levels on each side of the gap 1.06 eV further apart, on average, than r²SCAN does.", "Tauc's line is fitted to the cells' mean r²SCAN spectrum of independent electrons, raised by that much, where α is 30,000 to 200,000 cm⁻¹. α first reaches 10,000 cm⁻¹ at 4.75 eV and 100,000 cm⁻¹ at 5.25 eV.", "The cells' own indices are 2.059, 2.115, 2.090, 2.077, and those cells' mean density is 7.163 g/cm³."]}, "run_times": ["melt and quench on the learned potential PET-MAD-S 1.6 (with VASP's single points, to correct its pressure), 6 runs (102 atoms): 8,109 to 9,781 s each on 4 vCPUs (AMD EPYC).", "r²SCAN+rVV10 relaxation in VASP, 6 runs (102 atoms): 479 to 3,087 s each on 16 vCPUs (AMD EPYC, Intel Xeon).", "r²SCAN response to a field in VASP, 4 runs (102 atoms): 2,315 to 3,016 s each on 16 vCPUs (AMD EPYC).", "r²SCAN+rVV10 force constants in VASP, 4 runs (102 atoms): 488 to 1,052 s each on 16 vCPUs (AMD EPYC, Intel Xeon).", "r²SCAN+rVV10 elastic constants in VASP, 6 runs (102 atoms): 901 to 1,525 s each on 16 vCPUs (AMD EPYC, Intel Xeon).", "HSE06 levels in VASP, 4 runs (102 atoms): 251 to 376 s each on 16 vCPUs (AMD EPYC, Intel Xeon).", "r²SCAN optical spectrum in VASP, 4 runs (102 atoms): 518 to 1,276 s each on 16 vCPUs (AMD EPYC, Intel Xeon)."]}